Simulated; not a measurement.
{"step": "TiI4* + SiH3* → TiI3* + SiH3I*", "face": "C54-TiSi₂(111)", "about": "Part of a network of reactions for the thermal atomic layer deposition of TiSi2 on itself. The slab was cut from the crystal at rev-vdW-DF2's lattice (a = 4.805, b = 8.267, c = 8.541 Å), and is 6.9 Å thick, with its lowest 42% of atoms held and Si outermost. In rev-vdW-DF2 it had the lowest surface energy of 26 endings of 9 low-index faces that aren't polar, each in its smallest cell, at chemical potentials midway between those of the film's equilibria with its two neighbouring solids. In rev-vdW-DF2's tests of this slab with Cl, CO and an adatom, a finer k-mesh than the energies' moved an energy of adsorption by up to 0.01 eV (1.1%), a wider cell (where the site was the same) by 0.006 eV (0.5%), and more held layers by 0.04 eV (3.5%), where the percentages are of those energies' mean size. The film is taken to be this form of the crystal, though it may grow in another, or be amorphous.", "method": "Plane-wave PAW DFT in our DFT code. rev-vdW-DF2 made the structures and vibrations, from starts that learned potentials proposed, and r²SCAN+rVV10, optB88-vdW and RPBE are single points on those structures. optB88-vdW is close kin to rev-vdW-DF2, so their agreement shows little, and RPBE has no dispersion, so it binds large fragments too weakly. A star marks what is adsorbed. Each fragment is alone in its cell on a clean face, where a film that grows is crowded and rough. Energies are electronic, with no zero-point energy unless they say so. The slab is Ti24Si48, with its lowest 30 atoms held, in a cell of 1.36 nm² by 25 Å, with a dipole correction. Its k-mesh is 2×2 shifted for structures and 3×3 for energies, which are extrapolated from a Gaussian smearing of 0.2 eV. Each energy had a search for lower electronic states. rev-vdW-DF2's also tested for a magnet, and the other methods have spin only where it found one. Wavenumbers are with the slab held still, so by the reduced mass the stretch of a bond to one of its atoms is too low, by up to about half where that atom is much the lighter. Reactants and products are each at their lowest found, and apart, from runs that aren't among those timed here. For a metal complex that any cycle doses, a whole silane, H2, O2, O3 and N2O, that is only among the forms in which it lands from the gas. Atoms count as bonded within 1.22 times the sum of their covalent radii plus 0.1 Å, and hollows of different stacking aren't told apart.", "search": "The learned potential PET-MAD began 18 scans and 40 guesses with the bonds half made, and refined the lowest, which it also tried at 24 other places. Another learned potential climbed from 32 copies of the lowest tops. DFT tried 4 of the lowest paths, and a lower one may exist. Moves between sites and conformers are taken to be faster than the step. One calculator jumped between all these structures, which is the likely cause of any warning on its trajectory's energy.", "known_errors": ["Against 15 barriers of small molecules on Ru, Rh, Ir and NiAl, derived from measurements (three are those of functionals that match molecular beams, one of them RPBE), the mean absolute error was 0.41 eV (46% of the mean size) in rev-vdW-DF2, 0.50 (55%) in r²SCAN+rVV10, 0.35 (39%) in optB88-vdW and 0.16 (18%) in RPBE. On average rev-vdW-DF2 put the 7 from the gas 0.56 eV (77%) too low, the 5 splittings on the surface 0.29 eV (31%) too low and the 3 recombinations 0.28 eV (22%) too high. In rev-vdW-DF2, 29 differences between them of over 0.2 eV (0.87 on average) were 58% off, and 86% had the right sign. So rev-vdW-DF2 missed our pass mark (0.2 eV and 25%, with differences under 50% off and 85% right in sign). RPBE met it. Trends between faces are barely tested. No measured case had a halogen, a precursor or a large ligand, or was on Mo or a silicide.", "In all 26 whole reactions that were checked against tabulated enthalpies (of metal halides, carbonyls and RuO₄), all four methods put the way from the gaseous precursor to the film too far uphill, by a mean 1.6 to 1.9 eV a molecule (47% to 57% of the mean size). Their spread doesn't show this error, and how it's shared among the steps is unknown.", "A random 162 steps were searched again on PET-MAD alone, about three times as hard and from another seed. In rev-vdW-DF2 its top was over 0.1 eV lower (about 14% of a typical barrier) in 24, and that much higher in 11. Only 10 of the lower ones were converged saddles that lead to the products, and those were at most 0.5 eV lower.", "As a test of the program alone, VASP made r²SCAN+rVV10 single points on the same structures for 1099 steps of smaller fragments without spin. Its barriers differed from our DFT code's by a mean 0.004 eV (0.6% of their mean size), and by at most 0.03."], "outcome": "The top is a saddle that was converged on DFT's forces, with a negative curvature along its mode. DFT relaxations from its two sides gave the structures before and after it. Those could stop at 0.05 eV/Å, so either may be a shelf and no true minimum.", "top_above_the_reactants_eV": {"rev-vdW-DF2": 0.47, "r²SCAN+rVV10": 0.41, "optB88-vdW": 0.44, "RPBE": 0.63, "range": "0.22 eV, 45% of their mean size (0.06 eV without RPBE)"}, "reaction_energy_eV": {"rev-vdW-DF2": 0.04, "r²SCAN+rVV10": -0.03, "optB88-vdW": 0.02, "RPBE": -0.14, "range": "0.18 eV, of values near zero (0.07 eV without RPBE)", "signs": "differ, but only by RPBE's"}, "rates": {"about": "By transition-state theory, at kT/h over the highest in free energy of the top and the two sides, with no tunnelling, diffusion or count of equivalent paths. Where two fragments meet, a constant is per site, and is to be multiplied by both coverages. The adsorbate's atoms vibrate harmonically on a rigid slab, with imaginary modes and those under 50 cm⁻¹ raised to that, which understates the entropy of what is loosely bound.", "°C": [200, 300, 400], "forward": {"rev-vdW-DF2_zero_point_change_to_the_top_eV": -0.03, "rev-vdW-DF2_prefactor_over_the_top_at_300_°C_per_s": "1.1e+12", "log10_rate_constant_per_s": {"rev-vdW-DF2": [7.3, 8.1, 8.7], "r²SCAN+rVV10": [8.0, 8.7, 9.2], "optB88-vdW": [7.6, 8.4, 8.9], "RPBE": [5.7, 6.8, 7.5], "range": [2.3, 1.9, 1.7], "range_without_RPBE": [0.7, 0.6, 0.5]}}, "backward": {"rev-vdW-DF2_zero_point_change_to_the_top_eV": -0.03, "rev-vdW-DF2_prefactor_over_the_top_at_300_°C_per_s": "3.1e+10", "log10_rate_constant_per_s": {"rev-vdW-DF2": [6.4, 7.0, 7.5], "r²SCAN+rVV10": [6.2, 6.9, 7.4], "optB88-vdW": [6.4, 7.0, 7.5], "RPBE": [2.8, 4.1, 5.0], "range": [3.6, 2.9, 2.5], "range_without_RPBE": [0.2, 0.1, 0.1]}}}, "in_rev-vdW-DF2": {"apart": {"TiI4*": "Ti to 2 Si; I to 1 Si and 1 Ti (×2); I to 1 Si", "SiH3*": "Si to 1 Si and 1 Ti; H to 1 Ti", "TiI3*": "Ti to 4 Si and 2 Ti; I to 1 Ti (×2); I to 1 Si and 1 Ti", "SiH3I*": "no bond to the slab"}, "along_the_path": {"before": {"eV_against_the_top_on_the_structures_mesh": -0.29, "parting_Ti1–I5_Å": 2.71, "forming_I5–Si6_Å": 3.59, "bonded": "Ti to 2 Si; I to 1 Si (×2); I to 1 Si and 1 Ti; Si to 1 Si and 1 Ti; H to 1 Ti"}, "top": {"eV_against_the_top_on_the_structures_mesh": 0.0, "parting_Ti1–I5_Å": 3.64, "forming_I5–Si6_Å": 2.63, "bonded": "Ti to 2 Si; I to 1 Si and 1 Ti; I to 1 Si; Si to 2 Si and 1 Ti; H to 1 Si and 1 Ti"}, "after": {"eV_against_the_top_on_the_structures_mesh": -0.12, "parting_Ti1–I5_Å": 4.92, "forming_I5–Si6_Å": 2.56, "bonded": "Ti to 2 Si; I to 1 Ti; I to 1 Si; Si to 2 Si and 1 Ti; H to 1 Si and 1 Ti"}}, "at_the_top": {"bonds_to_the_slab_Å": {"Ti1–Si(s)": [2.56, 2.56], "I3–Ti(s)": [3.08], "I3–Si(s)": [3.14], "I4–Si(s)": [3.1], "Si6–Ti(s)": [2.66], "Si6–Si(s)": [2.69, 2.89], "H8–Si(s)": [1.76], "H8–Ti(s)": [1.8]}, "own_bonds_Å": {"Ti1–I2": 2.61, "Ti1–I3": 2.73, "Ti1–I4": 2.69, "I5–Si6": 2.63, "Si6–H7": 1.5, "Si6–H9": 1.5}, "bader_charge_e": -0.61, "bader_charges_e": {"Ti1": 1.36, "I2": -0.46, "I3": -0.44, "I4": -0.44, "I5": -0.44, "Si6": 1.56, "H7": -0.63, "H8": -0.5, "H9": -0.63}, "work_function_eV": {"clean": 4.68, "with_it": 5.01}, "d_band_centre_of_the_bonded_atoms_when_clean_eV": 1.13, "largest_move_of_a_slab_atom_Å": 0.19, "wavenumbers_cm-1": "28i 19 32 37 40 55 57 62 70 74 85 115 128 185 227 235 238 276 417 509 620 673 824 903 1470 2064 2084", "structure_Å": "Ti1 0.00 0.00 1.89; I2 0.36 2.39 2.88; I3 0.65 -2.65 2.11; I4 -2.58 -0.38 2.58; I5 3.52 -0.30 2.77; Si6 4.28 1.89 1.53; H7 3.59 2.83 2.49; H8 2.61 1.53 0.64; H9 5.73 1.91 1.92; Si(s) -0.71 0.30 -0.55; Si(s) 1.76 0.12 0.04; Ti(s) 0.40 -2.03 -0.89; Si(s) -1.35 -3.67 -0.07; Si(s) -4.28 0.09 0.03; Ti(s) 3.35 1.87 -0.96; Si(s) 5.25 0.30 -0.67; Si(s) 4.46 4.10 0.00"}}, "notes": ["SiH3I* is taken as it lands from the gas, with no full bond from its Si to the slab. A form with one may be much lower, and may be the one in which it lands on another face."], "doubts": ["Some of these results are doubtful; see the notes after them."], "notes_on_the_results": {"doubts": ["SiH3I* has a pose 0.11 eV lower in rev-vdW-DF2 that counts as broken, though its Si–H distance is only 2.04 Å, so its energy depends on where a bond is taken to end."]}, "run_times": ["a search for a fragment's poses with the learned potential PET-MAD (77 atoms): 637 s on 16 vCPUs (AMD EPYC).", "a search for a step's saddles with the learned potential PET-MAD (81 atoms): 1,872 s on 16 vCPUs (AMD EPYC).", "rev-vdW-DF2 search for a saddle and its ends in our DFT code, with the learned potential PET-MAD choosing the steps, 2 runs (81 atoms): 616 to 954 s each on 16 vCPUs (AMD EPYC).", "rev-vdW-DF2 relaxation of a slab in our DFT code (72 atoms): 25 s on 16 vCPUs (AMD EPYC).", "rev-vdW-DF2 single point on a slab in our DFT code, with a search for lower electronic states, 3 runs (72 to 81 atoms): 14 to 272 s each on 16 vCPUs (AMD EPYC).", "r²SCAN+rVV10 single point on a slab in our DFT code, with a search for lower electronic states, 2 runs (72 to 81 atoms): 85 to 180 s each on 16 vCPUs (AMD EPYC).", "optB88-vdW single point on a slab in our DFT code, with a search for lower electronic states, 2 runs (72 to 81 atoms): 27 to 74 s each on 16 vCPUs (AMD EPYC).", "RPBE single point on a slab in our DFT code, with a search for lower electronic states, 2 runs (72 to 81 atoms): 19 to 44 s each on 16 vCPUs (AMD EPYC).", "searches for saddles and their ends with a learned potential, and not DFT (81 atoms): 32 s on one shared H100.", "rev-vdW-DF2 force constants of an adsorbate by finite differences in our DFT code, 2 runs (81 atoms): 411 to 431 s each on 16 vCPUs (AMD EPYC)."]}